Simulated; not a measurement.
{"formula": "Sc3VC4", "space_group": "Immm", "property": "electric field gradients and quadrupole couplings", "method": {"name": "r²SCAN", "program": "dft", "known_error": "In our tests on 74 crystals, none a known magnet or with a U, 83 quadrupole couplings lay typically 10% from the measured ones, but small ones can be far off, and in four salts with nearly degenerate d orbitals Fe's Mössbauer splittings were mostly 1.6 to 3 times too large."}, "notes": ["The gradients are for atoms at rest. Vzz is the tensor's principal value of largest size. A coupling is the size of eQVzz/h, for the isotope's tabulated quadrupole moment Q (Stone, IAEA, INDC(NDS)-0833, 2021). A site's number counts its element's sites in the structure's order.", "The gradients are those of the magnetic state, whose order, uneven filling of the orbitals or slight distortion can give a site a gradient or an asymmetry that the structure's symmetry forbids. Where it makes a site's atoms differ, the largest is given. An NQR line leaves out the hyperfine field of that order, which would split it."], "caution": "Some of these results are doubtful; see the notes after them.", "structure": {"cell": {"a": 3.433, "b": 4.489, "c": 12.101}, "sites": [["Sc", "2a", 0, 0, 0], ["Sc", "4j", 0.5, 0, 0.3101], ["V", "2c", 0.5, 0.5, 0], ["C", "8l", 0, 0.3377, 0.3748]], "relaxed_in": "r²SCAN", "starting_structure": "a calculated one, made by putting other elements into a structure from the Materials Project or the Crystallography Open Database and relaxing it with the learned potential PET-OMat"}, "values": {"sites": {"Sc1": {"Vzz_1e21_V_per_m2": -3.63, "asymmetry": 0.73, "isotope": "45Sc", "quadrupole_coupling_size_MHz": 19.3, "highest_NQR_line_MHz": 3.91}, "Sc2": {"Vzz_1e21_V_per_m2": -2.56, "asymmetry": 0.85, "isotope": "45Sc", "quadrupole_coupling_size_MHz": 13.6, "highest_NQR_line_MHz": 2.69}, "V": {"Vzz_1e21_V_per_m2": -3.35, "asymmetry": 0.8, "Vzz_axis": "along b", "isotope": "51V", "quadrupole_coupling_size_MHz": 4.22, "highest_NQR_line_MHz": 0.842}, "C": {"Vzz_1e21_V_per_m2": 1.43, "asymmetry": 0.08}}}, "ground_state": {"method": "r²SCAN", "program": "dft", "energy_above_hull_meV_per_atom": 54, "magnetic_order": "antiferromagnetic"}, "notes_on_the_results": {"notes": ["By Löwdin's projections, V's d orbitals hold 3.78 electrons, and dxy + dx²−y² − (dxz + dyz)/2 − dz² is +0.03, with z along the axis of Vzz. These counts move charge from anions to cations, so they compare only between sites with like neighbours, and to about 0.03 electron. A positive imbalance makes Vzz more positive, but uneven p orbitals, which aren't counted, often outweigh it.", "At Sc1, Sc2 and C, a coarser mesh of k-points may change the gradient by up to a quarter, or by 0.04 × 10²¹ V/m² where it is small.", "Where the asymmetry is near 1, Vzz's sign and axis say little.", "The remaining notes are on the crystal's structure and ground state.", "Only some starts reach its moments, and DFT often gives such a metal moments that the real one lacks, so this one's may not be real."]}, "run_times": {"this_property": ["r²SCAN single point with electric field gradients, 2 runs (16 atoms, spin-polarised): 32 s (525 k-points) and 55 s (1,080 k-points) on 16 vCPUs (AMD EPYC).", "r²SCAN single point (16 atoms, 525 k-points, spin-polarised): 36 s on 16 vCPUs (AMD EPYC).", "Together these used 33 vCPU-minutes."]}}